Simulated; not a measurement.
{"series": "The hops that limit the travel of guests with a vacancy of Si in 3C-SiC, at the charge -1", "what_changes": "the guest", "about": "These values are gathered from the members' own records, and the series may have further members that aren't given here. A pair of members is compared in the methods that have both. The methods disagree on it if two put it in opposite orders, each by more than any stated margin, and it's otherwise too close to tell if one is within that margin. Signs are counted likewise. A percentage is null where the mean size is within the margin. Agreement between methods doesn't show that they're right.", "quantities": [{"quantity": "the migration volume, in Å³", "methods_and_checks": ["Plane-wave PAW DFT, from supercells' stresses, with each method on its own lattice. This kind missed its check against measurements. The main methods missed five measured migration volumes, all small, by 93% of their mean size on average. Only one was in a host with a gap, germanium, where r²SCAN has the right sign but over twice the size. No saddle's anisotropy was checked. A migration volume can depend on the supercell's size, mostly in oxides and Ge. In r²SCAN a larger supercell changed 13 of 77 migration volumes by over 10% and 0.5 Å³, with a median of 19% among those. Ten of them were among the 32 in oxides, and two among the five in Ge."], "members": [{"member": "Al on a site of Si paired with a vacancy of Si", "note": "The atom that moves most is Si. By the search, a change of spin on the way could lower the barrier.", "r²SCAN": 11.3, "HSE06": 11.6, "PBEsol": 10.7}, {"member": "Ge on a site of Si paired with a vacancy of Si", "note": "The atom that moves most is Si. By the search, a change of spin on the way could lower the barrier.", "r²SCAN": -0.1, "HSE06": 0.3, "PBEsol": -0.4}, {"member": "N on a site of Si paired with a vacancy of Si", "note": "The atom that moves most is N.", "r²SCAN": 9.2, "HSE06": 9.3, "PBEsol": 8.6}], "agreement": {"margin": 0.7, "all methods": {"on_each_member's_sign": {"agree": 2, "disagree": 0, "too_close_to_tell": 1}, "on_each_pair's_order": {"agree": 3, "disagree": 0}}, "HSE06 against r²SCAN": {"on_each_member's_sign": {"agree": 2, "disagree": 0, "too_close_to_tell": 1}, "on_each_pair's_order": {"agree": 3, "disagree": 0}, "mean_difference": 0.267, "mean_absolute_difference_as_percent_of_the_mean_size": 3.9, "mean_absolute_difference_in_changes_between_members_as_percent_of_their_mean_size": 2.6}, "PBEsol against r²SCAN": {"on_each_member's_sign": {"agree": 2, "disagree": 0, "too_close_to_tell": 1}, "on_each_pair's_order": {"agree": 3, "disagree": 0}, "mean_difference": -0.5, "mean_absolute_difference_as_percent_of_the_mean_size": 7.3, "mean_absolute_difference_in_changes_between_members_as_percent_of_their_mean_size": 2.6}}}]}